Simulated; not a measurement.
{"formula": "Ba3LaRu2O9", "space_group": "P6_3/mmc", "property": "relaxed structure and formation energy", "method": {"name": "r²SCAN", "program": "dft", "known_error": "On oxides and halides in our tests, it missed measured formation enthalpies by 0.07 eV per atom and volumes by 1% on average. Its competing phases and elements may have used any of our builds. Put on one zero, their energies agreed within 0.13 meV per atom in nine of ten, but about one magnetic run in fifty ended in another state."}, "notes": ["A learned potential took the relaxation's first steps, and DFT finished it. No distortion of lower symmetry was looked for, except any that an order of spins or orbitals brings, so the crystal may be unstable against one.", "The hull is built from a list of measured and predicted phases of these elements, in the same method. Most of those were relaxed by a learned potential and then loosely by DFT, which in a few left the potential's cell as it was.", "In our tests the cohesive energies of 22 transition metals missed by 0.4 eV per atom on average, and a compound carries its elements' errors in proportion.", "A label such as Ba1 counts that element's sites, in the structure's order.", "The formation energy is relative to bcc Ba, double hcp La, hcp Ru and O₂ molecules.", "Our list of phases has no other structure of this formula, so none was compared.", "Its gap is called direct or indirect in the zone of the magnetic cell, which is twice as large as the crystal's primitive cell and folds its bands.", "The calculation leaves out spin–orbit coupling, which is strong on Ru, and can change or remove the moments, and with them the order and any gap.", "r²SCAN can choose the wrong magnetic order, or give one to a crystal that really has none."], "caution": "Some of these results are doubtful; see the notes after them.", "values": {"formation_energy_eV_per_atom": -2.454, "energy_above_hull_meV_per_atom": 0, "cohesive_energy_eV_per_atom": 5.67, "band_gap_eV": 0.64, "gap_is_direct": false, "least_direct_gap_eV": 0.68, "density_g_per_cm3": 6.4, "volume_Å3_per_atom": 15.51, "magnetic_order": "antiferromagnetic", "kind_of_order_is_decided_in_this_method": true, "net_moment_μB_per_formula_unit": 0.0, "dimensions_of_bonding": 3, "is_polar": false, "nearest_neighbours_Å": {"Ru–O": 1.92, "La–O": 2.34, "Ba–O": 2.77}, "neighbours": {"Ba1": "12 O (6 at 2.96 and 6 at 2.98 Å) [BaO₁₂ anticuboctahedron]", "Ba2": "12 O (3 at 2.77, 6 at 2.99 and 3 at 3.54 Å) and 3 Ru at 3.53 Å [BaO₁₂ cuboctahedron]", "La": "6 O at 2.34 Å [LaO₆ octahedron, angles 85 to 95°]", "Ru": "6 O (3 at 1.92 and 3 at 2.06 Å) and 1 Ru at 2.56 Å [RuO₆ octahedron, angles 85 to 93°]", "O1": "2 Ru at 2.06 Å (77° apart) and 4 Ba (2 at 2.77 and 2 at 2.98 Å)", "O2": "1 Ru at 1.92 Å, 1 La at 2.34 Å and 4 Ba (1 at 2.96, 2 at 2.99 and 1 at 3.54 Å)"}, "shortest_distances_of_other_pairs_Å": {"Ba–La": 3.78}, "lowest_mixture_of_other_formulas": [{"formula": "Ba2LaRuO6", "space_group": "R-3", "share_of_atoms": 0.667, "formation_energy_eV_per_atom": -2.655, "structure_is_from": "the Materials Project"}, {"formula": "BaRuO3", "space_group": "P6_3/mmc", "share_of_atoms": 0.333, "formation_energy_eV_per_atom": -2.047, "structure_is_from": "the Materials Project"}], "energy_above_that_mixture_meV_per_atom": -2}, "structure": {"cell": {"a": 5.959, "c": 15.134}, "sites": [["Ba", "2b", 0, 0, 0.25], ["Ba", "4f", "1/3", "2/3", 0.1121], ["La", "2a", 0, 0, 0], ["Ru", "4f", "1/3", "2/3", 0.6654], ["O", "6h", 0.5102, 0.0204, 0.25], ["O", "12k", 0.1777, 0.3554, 0.5965]], "relaxed_in": "r²SCAN", "before_relaxation": {"source": "a calculated one from the Materials Project", "space_group": "P6_3/mmc", "cell": {"a": 5.979, "c": 14.882}, "sites": [["Ba", "2b", 0, 0, 0.25], ["Ba", "4f", "1/3", "2/3", 0.1048], ["La", "2a", 0, 0, 0], ["Ru", "4f", "1/3", "2/3", 0.668], ["O", "6h", 0.5086, 0.0172, 0.25], ["O", "12k", 0.1797, 0.3594, 0.5949]]}}, "measured": ["The measured magnetic order is antiferromagnetic, in a collinear stripe pattern, at 1.5 K, by neutron diffraction, on a polycrystal (Chen et al., arXiv:2004.00661, 2020).", "The measured ordered moment of its Ru atoms is 1.3 μB, at 1.5 K, by neutron powder diffraction, on a polycrystal (Chen et al., arXiv:2004.00661, 2020).", "The measured Néel temperature is 26 K, by elastic neutron scattering, on a polycrystal (Chen et al., arXiv:2004.00661, 2020).", "A real order can be non-collinear, or repeat over a longer distance than any of the few arrangements that are calculated.", "An ordered moment that is measured by neutrons includes the orbital part, and in an antiferromagnet is lowered by zero-point fluctuations of the spins, while a calculated one is the spin within a sphere."], "notes_on_the_results": {"notes": ["Through its 12 O, Ba1 shares faces with 6 Ba, 2 La and 6 Ru, and corners with 12 Ba. Through its 12 O, Ba2 shares faces with 7 Ba, 3 La and 4 Ru, and corners with 9 Ba and 3 Ru. Through its 6 O, La shares faces with 8 Ba, and corners with 6 Ru. Through its 6 O, Ru shares faces with 7 Ba and 1 Ru, and corners with 3 Ba and 3 La.", "The relaxed crystal is itself among the listed phases, one from the Materials Project, and the Materials Project or the COD lists a sample in its space group.", "Without a U, the gap in r²SCAN of a compound with moments on an open d shell can be several times too narrow."]}, "run_times": {"relaxation_and_ground_state": ["r²SCAN single point, 10 runs (30 atoms): from 10 s (50 k-points, light settings) to 84 s (192 k-points, spin-polarised) on 4 vCPUs, summing to 6.8 min.", "r²SCAN single point, 3 runs (60 atoms, 36 k-points, spin-polarised, light settings): 4 s each on one H100 GPU, summing to 12 s.", "r²SCAN single point, 3 runs (spin-polarised): from 6 s (30 atoms, 72 k-points, light settings) to 49 s (60 atoms, 72 k-points) on 16 vCPUs, summing to 95 s.", "r²SCAN relaxation (30 atoms, 50 k-points, spin-polarised, 6 steps): 53 s on 4 vCPUs (Intel Xeon 6975P-C).", "r²SCAN relaxation (60 atoms, 72 k-points, spin-polarised, 5 steps): 7 s on one H100 GPU.", "r²SCAN single point with band energies, 2 runs (60 atoms, 72 k-points, spin-polarised): 5 s (bands at 8 k-points) and 6 s (bands at 52 k-points) on one H100 GPU.", "Together these used 56 vCPU-minutes and 31 s of an H100."]}}